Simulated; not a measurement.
{"compound": "Lu(C5H5)3", "formula": "C15H15Lu", "g_per_mol": 370.3, "ligands_with_charges_guessed_from_their_bond_lengths": {"C5H5": "c1cc[cH-]c1, bound by 5 C in the start"}, "crystal": "This packing is hypothetical. The start is the measured structure of Yb(C5H5)3 (at 105 K, Robert G. Denning et al., 2011, doi:10.1021/ja209311g; COD 4107225), with its Yb replaced by Lu. A real crystal of the compound, if there is one, may pack or join in another way, which would probably make it less volatile. As it's used here, it's in P2_12_12_1 and is made of molecules, with 4 C15H15Lu in a primitive cell.", "method": "Plane-wave PAW DFT in VASP 6.6.1, at 520 eV, without spin–orbit coupling. rev-vdW-DF2 relaxed the crystal, with its cell and in its starting symmetry unless a mode at Γ proved clearly unstable, and the free molecule. r²SCAN-D4, r²SCAN+rVV10 and, in all but the dearest crystals, PBE0-D4 are single points on those structures. The compound is taken to stay this crystal and to evaporate whole: melting, other crystal forms, the loss of a ligand and decomposition weren't calculated, so a value doesn't show that it can be sublimed. Each molecule is in a cube that keeps it over 9 Å from its images, with a dipole correction. The crystal's k-mesh is 2×2×1 for its energies, in a primitive cell of 7.9×8.2×17.8 Å, and repeats over at least 10.5 Å for its relaxation. PBE0's exact exchange is cut off at 7 Å in both phases. No larger or smaller molecule was tried in the vapour. Every method shares rev-vdW-DF2's harmonic vibrations. The crystal has no thermal expansion or disorder, which overstates the entropy of sublimation and the pressure. The gas is ideal, with one conformer and any mirror image. Above its melting point the real pressure is the liquid's, which is lower. The vibrations come from finite differences, of 0.015 Å in the gas and 0.015 Å in the crystal, in a cell of 248 atoms at one k-point, with Phonopy and no dipole–dipole correction. Imaginary modes count as real, and none as under 8 cm⁻¹. By our own approximation, each group that can turn has a weak further spring, so that its entropy tends to a free rotor's and doesn't grow without limit.", "known_errors": ["In a check against measurements, rev-vdW-DF2 met our marks for enthalpies and temperatures, but missed our mark for changes between like compounds. They're mostly halides, carbonyls, cyclopentadienyls and β-diketonates, with no amide or alkoxide. Some vibrations, single points and gases' shapes were redone after its first scores.", "On 69 measured crystals the enthalpy's mean error was 13% in rev-vdW-DF2, 13% in r²SCAN-D4, 19% in r²SCAN+rVV10 and 11% in PBE0-D4, with biases of +8%, +3%, +17% and +3%. Part of that is the measurements', as two of one compound differ by 13% on average, in the 39 that have several. In rev-vdW-DF2 the change between 92 like pairs was off by 14 kJ/mol (81% of its mean size), with the right sign in 40 of the 53 changes of 10 kJ/mol or more.", "On 29, the kelvins at which a measured pressure is reached were off by 8%, 12%, 8% and 12%, in that order of methods, and the pressures by a mean 1.0, 1.6, 1.0 and 1.7 powers of ten. For the 16 metal-organics, hypothetical packings included, log10 of the calculated pressure over the measured one averaged +1.2, +1.9, +0.1 and +2.4, and 9 M(acac)3's entropies of sublimation were 12 to 20% too high, which r²SCAN+rVV10's high enthalpies offset.", "Hypothetical packings were off by 24% in 25 enthalpies and 15% in 6 temperatures, in rev-vdW-DF2. The worst temperature, ZrBr4's, was off by -44%.", "A second DFT program, our DFT code, repeated 44 early crystals' static energies on the same structures. It differed by a mean 1.5% in r²SCAN+rVV10, but was always lower in rev-vdW-DF2: by 4 to 7% for compounds with carbon, and by up to 18% for halides.", "In small crystals, 680 eV (six tested) or finer grids (five) moved the static energies by 0.6% at most. Another 3 Å on the least vacuum and the mesh's least repeat (eleven) moved them by up to 0.3%, or 2% in SbI3. A larger cell for the vibrations moved six crystals' entropies by up to 1.6%, and their lowest optical modes by up to 7%, but in 39 whose first cell had forces of over 0.04 eV/Å it moved the entropy by up to 6%, and in 17 of those a low mode by 10 to 58%. ", "For a random 30 early molecules of over 35 atoms, a longer search of the gas's shapes, from another seed, gained at most 0.6 kJ/mol (0.3% of the static energy). "], "spin": {"net_unpaired_electrons": "0", "about": "No other spin of the crystal's own molecule was calculated. The 4f shell of Lu is held in the core, and isn't counted."}, "sublimation": [{"change": "Lu(C5H5)3, crystal → Lu(C5H5)3, gas", "static_energy_kJ_per_mol": {"rev-vdW-DF2": 120.9, "r²SCAN-D4": 106.7, "r²SCAN+rVV10": 126.7, "PBE0-D4": 101.9, "range": "24.8 kJ/mol, 22% of their mean size"}, "enthalpy_at_298_K_kJ_per_mol": {"rev-vdW-DF2": 115.3, "r²SCAN-D4": 101.2, "r²SCAN+rVV10": 121.2, "PBE0-D4": 96.4, "range": "24.8 kJ/mol, 23% of their mean size"}, "entropy_at_298_K_and_1_bar_J_per_mol_K": 204, "zero_point_change_kJ_per_mol": -3.7}], "vapour_pressure_over_the_crystal": {"°C": [25, 125, 175, 225], "log10_Pa": {"r²SCAN-D4": [2.3, 3.8, 4.9], "r²SCAN+rVV10": [-5.6, -0.3, 1.4, 2.8], "PBE0-D4": [-1.3, 3.0, 4.3, 5.4]}, "K_at_which_it_is_133_Pa_(1_Torr)": {"rev-vdW-DF2": 448, "r²SCAN-D4": 392, "r²SCAN+rVV10": 471, "PBE0-D4": 373, "range": "98 K, 23% of their mean size"}}, "parts_of_the_first_static_energy_kJ_per_mol": {"parting_the_rigid_molecules_in_rev-vdW-DF2": 124.1, "their_relaxing_in_the_gas_in_rev-vdW-DF2": -3.2, "the_D4_term_of_r²SCAN-D4": 61.4, "the_D4_term_of_PBE0-D4": 103.2}, "in_rev-vdW-DF2": {"mean_bonds_Å": {"relaxed_crystal": {"Lu–C": 2.632}, "gas": {"Lu–C": 2.629}}, "crystal": {"density_g_per_cm3": 2.159, "short_contacts_between_molecules_Å": {"C···H": 2.65, "H···H": 2.2, "C···C": 3.37, "Lu···C": 3.99}, "lowest_optical_modes_at_Γ_cm-1": "26 27 33 34 35 35 46 47 53 57 58 59", "space_group": "P2_12_12_1", "hall_symbol": "P 2ac 2ab", "cell_Å_and_degrees": [7.853, 8.154, 17.791, 90.0, 90.0, 90.0], "fractional_sites": "Lu 0.3261 0.4292 0.1242; C 0.1670 0.4172 0.2520; C 0.0717 0.3234 0.1997; C 0.3200 0.3309 0.2677; C 0.1656 0.1776 0.1838; C 0.3165 0.1813 0.2271; C 0.2522 0.6460 0.0252; C 0.3533 0.7274 0.0799; C 0.0916 0.6103 0.0589; C 0.2546 0.7420 0.1467; C 0.0919 0.6737 0.1327; C 0.6192 0.2849 0.1272; C 0.5182 0.1947 0.0758; C 0.6559 0.4405 0.0943; C 0.4930 0.2943 0.0107; C 0.5818 0.4437 0.0217; H 0.1284 0.5334 0.2767; H 0.9478 0.3556 0.1766; H 0.4184 0.3696 0.3071; H 0.1275 0.0791 0.1458; H 0.4167 0.0890 0.2264; H 0.2899 0.6173 0.9677; H 0.4835 0.7695 0.0720; H 0.9848 0.5485 0.0322; H 0.2943 0.8013 0.1988; H 0.9880 0.6658 0.1730; H 0.6624 0.2424 0.1820; H 0.4670 0.0719 0.0843; H 0.7297 0.5389 0.1200; H 0.4166 0.2612 0.9617; H 0.5862 0.5471 0.9830"}, "gas": {"Lu(C5H5)3": {"search": "The learned potential OrbMol-v2 relaxed 16 shaken starts, with any groups turned, and no other isomer tried. DFT relaxed the shape that it has in the crystal's start, and the potential's lowest. They ended within 0.3 kJ/mol. One ring was then turned halfway to its next atom and it was relaxed again, which gained under 0.3 kJ/mol, if anything.", "ligand_atoms_at_bonding_distance": "Lu has 15 C", "dipole_D": 0.04, "symmetry_within_0.3_Å": {"symmetry_number": 3}, "lowest_modes_cm-1": "51 51 76 97 138 138 168 210 210 223 223 234", "structure_Å": "Lu 0.000 0.000 0.000; C 1.736 1.930 -0.087; C 1.018 2.002 -1.305; C 0.850 2.297 0.966; C -0.312 2.412 -1.006; C -0.399 2.628 0.389; C 0.387 -2.279 -1.184; C 1.105 -2.351 0.033; C 1.038 -1.329 -2.021; C 2.200 -1.444 -0.050; C 2.175 -0.846 -1.331; C -1.764 0.313 1.880; C -2.482 0.385 0.663; C -1.307 -1.026 2.041; C -2.469 -0.910 0.070; C -1.776 -1.782 0.942; H 2.782 1.658 0.030; H 1.411 1.795 -2.298; H 1.106 2.362 2.022; H -1.106 2.583 -1.732; H -1.284 2.950 0.930; H -0.497 -2.855 -1.447; H 0.874 -2.992 0.881; H 0.743 -1.062 -3.035; H 2.955 -1.283 0.719; H 2.881 -0.110 -1.704; H -1.600 1.129 2.580; H -2.971 1.265 0.253; H -0.743 -1.410 2.890; H -2.955 -1.190 -0.864; H -1.597 -2.841 0.774"}}}, "run_times": ["r²SCAN single point on a molecule, to choose its spin, in VASP (31 atoms): 106 s on 16 vCPUs (AMD EPYC).", "rev-vdW-DF2 relaxation of a crystal and its cell in VASP (124 atoms): 1,065 s on 16 vCPUs (Intel Xeon).", "rev-vdW-DF2 force constants of a crystal by finite differences in VASP, 7 runs (248 atoms): 2,760 to 5,312 s each on 32 vCPUs (AMD EPYC, Intel Xeon).", "phonons and free energies from the force constants, in Phonopy (124 atoms): 5 s on 4 vCPUs (Intel Xeon).", "single points on a crystal, up to r²SCAN+rVV10, in VASP (124 atoms): 443 s on 16 vCPUs (Intel Xeon).", "single points on a crystal, up to PBE0, in VASP (124 atoms): 1,588 s on 16 vCPUs (AMD EPYC).", "rev-vdW-DF2 single point on a molecule in its crystal's shape, in VASP (31 atoms): 91 s on 16 vCPUs (AMD EPYC).", "a search of a molecule's shapes, with the learned potential OrbMol-v2 (31 atoms): 116 s on 8 vCPUs (AMD EPYC).", "rev-vdW-DF2 relaxation of a molecule in VASP, 3 runs (31 atoms): 403 to 751 s each on 16 vCPUs (AMD EPYC, Intel Xeon).", "rev-vdW-DF2 force constants of a molecule by finite differences in VASP (31 atoms): 1,106 s on 16 vCPUs (AMD EPYC).", "single points on a molecule, up to r²SCAN+rVV10, in VASP (31 atoms): 562 s on 16 vCPUs (AMD EPYC).", "single points on a molecule, up to PBE0, in VASP (31 atoms): 326 s on 16 vCPUs (AMD EPYC)."]}